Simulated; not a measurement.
{"formula": "Y6MgIn5", "space_group": "Cmmm", "property": "plasma frequency and Fermi velocity", "method": {"name": "r²SCAN", "program": "The DFT code and BoltzTraP2 26.3.1", "known_error": "In our tests on 28 metals, its plasma frequencies missed the measured ones by 13% in the median and were mostly too high, most of all in the magnets Fe and FeSn, at 1.7 and 2.6 times the measured."}, "notes": ["BoltzTraP2 interpolated the bands from 793 irreducible k-points. The sums over the Fermi surface are at 300 K, without spin–orbit coupling. The plasma frequency is Drude's, unscreened. All electrons are taken to have one mean free path λ, which isn't calculated. Correlations that make electrons heavier are left out."], "values": {"plasma_frequency_eV": 2.8, "rms_fermi_velocity_1e5_m_per_s": 4.03, "resistivity_times_mean_free_path_1e-16_ohm_m2": 28.0, "lowest_plasma_frequency_eV": 2.39, "highest_plasma_frequency_eV": 3.0, "resistivity_times_mean_free_path_along_best_axis_1e-16_ohm_m2": 23.7, "resistivity_times_mean_free_path_along_worst_axis_1e-16_ohm_m2": 37.7}, "structure": {"cell": {"a": 5.293, "b": 15.945, "c": 7.53}, "sites": [["Y", "4k", 0, 0, 0.2555], ["Y", "8n", 0, 0.331, 0.2484], ["Mg", "2b", 0.5, 0, 0], ["In", "2c", 0.5, 0, 0.5], ["In", "4i", 0, 0.1589, 0], ["In", "4j", 0, 0.1663, 0.5]], "relaxed_in": "r²SCAN", "starting_structure": "a calculated one from the Alexandria database"}, "ground_state": {"method": "r²SCAN", "program": "dft", "energy_above_hull_meV_per_atom": 31, "magnetic_order": "none"}, "notes_on_the_results": {"notes": ["The plasma frequency is 3.00 eV along c, 2.96 along b and 2.39 along a, with a root mean square of 2.80. On their own k-mesh, these sums have 0.49 states per eV and atom at the Fermi level.", "The resistivity times λ is 23.7 × 10⁻¹⁶ Ω m² along c, 26.0 along b and 37.7 along a, with a harmonic mean of 28.0."]}, "run_times": {"this_property": ["r²SCAN single point with band energies, 7 runs (12 atoms, 144 k-points): from 10 s (bands at 50 k-points) to 35 s (bands at 793 k-points) on 16 vCPUs (AMD EPYC), summing to 2.4 min.", "BoltzTraP2, band interpolation and Boltzmann transport, 4 runs (12 atoms, 8 bands): from 3 s (285 irreducible k-points) to 6 s (793 irreducible k-points) on 4 vCPUs (AMD EPYC), summing to 17 s.", "Together these used 39 vCPU-minutes."]}}